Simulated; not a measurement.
{"formula": "ZrSiSb", "space_group": "P4/nmm", "property": "relaxed structure and formation energy", "method": {"name": "r²SCAN", "program": "dft", "known_error": "On compounds other than oxides and halides in our tests, it missed measured formation enthalpies by 0.06 eV per atom and volumes by 1.6% on average. Its competing phases and elements may have used any of our builds. Put on one zero, their energies agreed within 0.13 meV per atom in nine of ten, but about one magnetic run in fifty ended in another state."}, "notes": ["A learned potential took the relaxation's first steps, and DFT finished it. No distortion of lower symmetry was looked for, except any that an order of spins or orbitals brings, so the crystal may be unstable against one.", "The values with spin–orbit coupling rest on a further run, with no atom moved. All the others leave it out.", "The hull is built from a list of measured and predicted phases of these elements, in the same method. Most of those were relaxed by a learned potential and then loosely by DFT, which in a few left the potential's cell as it was.", "In our tests the cohesive energies of 22 transition metals missed by 0.4 eV per atom on average, and a compound carries its elements' errors in proportion.", "The states at the Fermi level are averaged over about 0.1 eV.", "The formation energy is relative to ω-Zr (lower in r²SCAN than its usual form), diamond Si and rhombohedral Sb.", "Our list of phases has no other structure of this formula, so none was compared."], "structure": {"origin_choice": 2, "cell": {"a": 3.749, "c": 8.699}, "sites": [["Zr", "2c", 0.25, 0.25, 0.2434], ["Si", "2a", 0.75, 0.25, 0], ["Sb", "2c", 0.25, 0.25, 0.6083]], "relaxed_in": "r²SCAN", "before_relaxation": {"source": "a calculated one from the Alexandria database", "space_group": "P4/nmm", "origin_choice": 2, "cell": {"a": 3.761, "c": 8.698}, "sites": [["Zr", "2c", 0.25, 0.25, 0.2432], ["Si", "2a", 0.75, 0.25, 0], ["Sb", "2c", 0.25, 0.25, 0.6087]]}}, "values": {"formation_energy_eV_per_atom": -0.633, "energy_above_hull_meV_per_atom": 21, "cohesive_energy_eV_per_atom": 4.93, "band_gap_eV": 0.0, "states_at_fermi_level_per_eV_per_atom": 0.33, "unenhanced_sommerfeld_coefficient_mJ_per_K2_per_mol_of_atoms": 0.78, "density_g_per_cm3": 6.55, "volume_Å3_per_atom": 20.38, "magnetic_order": "none", "formation_energy_with_spin_orbit_eV_per_atom": -0.633, "band_gap_with_spin_orbit_eV": 0.0, "states_at_fermi_level_with_spin_orbit_per_eV_per_atom": 0.34, "dimensions_of_bonding": 3, "is_polar": false, "nearest_neighbours_Å": {"Si–Si": 2.65, "Zr–Si": 2.83, "Zr–Sb": 2.95}, "neighbours": {"Zr": "4 Si at 2.83 Å and 5 Sb (4 at 2.95 and 1 at 3.17 Å)", "Si": "4 Si at 2.65 Å and 4 Zr at 2.83 Å", "Sb": "5 Zr (4 at 2.95 and 1 at 3.17 Å) and 4 Sb at 3.25 Å"}, "shortest_distances_of_other_pairs_Å": {"Zr–Zr": 3.75, "Si–Sb": 3.89}, "lowest_mixture_of_other_formulas": [{"formula": "ZrSi", "space_group": "Cmcm", "share_of_atoms": 0.667, "formation_energy_eV_per_atom": -0.98, "structure_is_from": "the Materials Project"}, {"formula": "Sb", "share_of_atoms": 0.333}], "energy_above_that_mixture_meV_per_atom": 21}, "notes_on_the_results": {"notes": ["The relaxed crystal is itself among the listed phases, one built by analogy with a form of ZrGeSb.", "No lower state came from starting with parallel spins."]}, "run_times": {"relaxation_and_ground_state": ["The learned potential PET-MAD, first guess at the structure, which DFT may not use (6 atoms): 11 s on 4 vCPUs (AMD EPYC).", "r²SCAN single point, 5 runs (6 atoms): from 7 s (256 k-points, light settings) to 10 s (256 k-points, spin-polarised, light settings) on 4 vCPUs (AMD EPYC), summing to 45 s.", "r²SCAN relaxation (6 atoms, 294 k-points, 6 steps): 13 s on 4 vCPUs (AMD EPYC).", "r²SCAN single point with band energies (6 atoms, 384 k-points, bands at 178 k-points): 13 s on 4 vCPUs (AMD EPYC).", "r²SCAN single point with density of states (6 atoms, 144 k-points, 1,152-point k-mesh for the density of states): 13 s on 4 vCPUs (AMD EPYC).", "r²SCAN+SOC single point with density of states (6 atoms, 144 k-points, 1,152-point k-mesh for the density of states): 10 s on 16 vCPUs (AMD EPYC).", "Together these used 9.0 vCPU-minutes."]}}